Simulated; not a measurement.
{"material": "amorphous Al₃₅Hf₃₃Ti₃₂ oxide", "family": "amorphous high-κ oxides", "design": {"base": "Al", "second": "Ti", "second_percent": 32, "third": "Hf", "third_percent": 33, "fourth": null, "fourth_percent": 0, "nitrogen": 0}, "nominal_atomic_percent": {"Al": 12.39, "Hf": 11.68, "O": 64.6, "Ti": 11.33}, "method": "One cell of this glass, which learned potentials quenched from the melt and DFT then relaxed. One cell's values scatter about the glass's. Springs kept the hot anions from pairing. So fast a quench leaves more disorder than a real glass has, and the composition may really crystallise or unmix. VASP then calculated the cells in r²SCAN+rVV10 at one k-point, without spin. A cell counts as relaxed if no force is over 0.15 eV/Å. A learned potential proposes how the ions follow a strain or a field, and directions in which it slides are pinned. That can leave one cell's modulus a fifth too high. The moduli are Voigt's averages, an upper bound. Neighbours are counted within 1.32 times the cation's usual distance to its three nearest anions, and their means are over the cations. The mean bond length averages each kind of bond's median. The formation energy is from the elements' crystals and molecules, whose runs had their own cutoff and k-meshes, with no correction. The electrons' responses are plain r²SCAN's. The spectrum is of independent electrons on a finer mesh, with the empty bands raised by HSE06's shift. Tauc's line is fitted where α is 30,000 to 200,000 per cm, and no gap is given where it ends well below the cells' lowest transitions. The index is at 633 nm, from ε∞ in a finite field, with that spectrum's dispersion.", "check_against_measurements": {"summary": "Against measurements on dense films and bulk glasses of oxides and oxynitrides, this method's mean error, and its root-mean-square error in a change, were: density 1% low and 5% (45 cases); Young's modulus 18% low and 21% (29 cases); index 1% high and 3% (34 cases); dielectric constant κ 3% low and 37% (76 cases); Tauc gap 13% low and 23% (31 cases, and 1 with no value). Over amorphous materials of all sorts, they were 1% high and 2% for 50 bond lengths, and 1% high and 13% for 53 coordination numbers. No formation energy or thermal conductivity was compared.", "properties": {"density": {"bar": "met", "least_change_taken_as_resolved": "12%"}, "Young's modulus": {"bar": "missed, with an error in a change of 21% (23% among films), against a bar of 11% and 64% for predicting no change", "least_change_taken_as_resolved": "26%"}, "refractive index": {"bar": "missed, with an error in a change of 4.1% among films, against a bar of 3.5% and 19% for predicting no change", "least_change_taken_as_resolved": "7%"}, "dielectric constant κ": {"bar": "missed, with an error in a change of 37% (45% among films), against a bar of 15% and 90% for predicting no change", "least_change_taken_as_resolved": "57%"}, "Tauc gap": {"bar": "missed, with an error in a change of 23%, against a bar of 9% and 39% for predicting no change", "least_change_taken_as_resolved": "26%"}, "mean bond length": {"bar": "missed, with an error in a change of 2.7% among films, against a bar of 2% and 22% for predicting no change", "least_change_taken_as_resolved": "4%"}, "mean coordination number": {"bar": "missed, with an error in a change of 13% (15% among films), against a bar of 10% and 69% for predicting no change", "least_change_taken_as_resolved": "17%"}}}, "atoms_in_the_cell": {"Al": 12, "Hf": 12, "O": 64, "Ti": 11}, "density_g_per_cm3": 5.776, "youngs_modulus_gpa": 138.175, "mean_coordination": 5.6, "mean_bond_length_angstrom": 1.979, "formation_energy_ev_per_atom": -3.407, "static_dielectric_constant": 17.443, "refractive_index": 2.05, "tauc_gap_ev": 4.443, "bulk_modulus_gpa": 111.963, "shear_modulus_gpa": 53.378, "electronic_dielectric_constant": 4.052, "hse06_gap_between_levels_at_gamma_ev": 4.234, "failures": [], "structure_from_the_learned_potential": {"cubic_cell_side_angstrom": 10.488, "positions_angstrom": {"Al": [[5.869, 8.513, 0.092], [4.747, 6.7, 4.043], [0.215, 6.752, 9.953], [5.373, 5.279, 1.163], [4.09, 0.041, 0.589], [5.786, 0.985, 7.144], [0.226, 4.114, 8.456], [1.363, 6.548, 1.788], [2.51, 7.022, 6.187], [3.051, 4.731, 3.681], [8.736, 8.837, 9.213], [2.785, 1.453, 3.065]], "Hf": [[5.345, 8.39, 7.658], [2.104, 8.958, 9.379], [2.862, 3.347, 6.502], [5.431, 2.849, 4.522], [9.945, 7.865, 4.321], [7.857, 5.073, 4.165], [2.742, 8.844, 3.718], [5.501, 5.471, 6.732], [8.458, 6.477, 7.481], [8.253, 6.798, 1.191], [3.085, 5.709, 9.023], [0.137, 1.223, 8.355]], "O": [[4.371, 7.26, 6.045], [1.578, 0.129, 3.509], [1.966, 1.455, 5.677], [9.912, 1.114, 6.451], [8.88, 6.766, 9.499], [3.636, 2.899, 3.503], [10.225, 2.202, 3.835], [5.888, 1.082, 3.91], [4.513, 1.964, 6.201], [6.274, 6.145, 4.612], [7.272, 4.82, 7.866], [8.892, 6.428, 5.434], [9.578, 9.711, 4.993], [1.621, 4.082, 4.888], [4.174, 3.975, 8.087], [7.481, 5.186, 2.07], [4.569, 5.365, 2.747], [9.965, 5.013, 3.658], [7.169, 3.216, 3.385], [4.181, 4.506, 5.291], [6.781, 8.67, 9.079], [4.073, 4.795, 0.027], [2.184, 10.149, 0.585], [0.084, 1.257, 10.332], [7.293, 9.582, 3.257], [8.899, 0.061, 8.529], [4.354, 10.244, 7.517], [2.535, 7.595, 8.006], [4.027, 10.146, 4.778], [9.349, 2.988, 8.43], [7.41, 1.574, 6.483], [1.79, 4.926, 2.357], [8.939, 8.464, 7.366], [6.608, 3.959, 5.745], [1.053, 7.902, 2.931], [2.418, 5.34, 7.025], [4.229, 9.035, 9.941], [4.636, 8.246, 3.182], [1.565, 2.187, 1.977], [6.702, 7.128, 6.86], [1.712, 10.44, 8.037], [6.63, 9.842, 6.681], [3.812, 0.195, 2.361], [9.537, 3.511, 1.433], [10.23, 6.383, 1.121], [4.103, 1.665, 10.413], [8.57, 7.336, 3.04], [5.818, 9.926, 1.192], [2.122, 8.889, 5.66], [0.792, 6.815, 5.497], [6.127, 6.895, 0.747], [4.864, 6.524, 8.488], [9.826, 10.302, 2.136], [6.229, 3.726, 0.525], [1.404, 2.904, 7.936], [10.164, 5.336, 7.353], [0.132, 8.525, 9.557], [7.682, 1.429, 1.254], [2.94, 6.621, 4.214], [6.02, 2.049, 8.568], [1.014, 5.206, 9.526], [8.233, 8.81, 0.535], [9.058, 3.851, 5.672], [2.067, 7.117, 0.198]], "Ti": [[0.131, 5.076, 5.497], [0.76, 0.619, 1.309], [4.986, 3.012, 9.67], [0.246, 0.855, 4.8], [8.468, 10.196, 6.678], [3.02, 10.476, 6.262], [7.673, 3.176, 1.613], [8.017, 3.221, 7.036], [8.053, 10.212, 1.761], [0.316, 3.63, 2.651], [5.516, 10.003, 3.221]]}}, "structure_relaxed_by_dft": {"cubic_cell_side_angstrom": 10.491, "positions_angstrom": {"Al": [[5.862, 8.509, 0.088], [4.747, 6.704, 4.056], [0.217, 6.758, 9.962], [5.39, 5.277, 1.173], [4.098, 0.037, 0.59], [5.787, 0.989, 7.133], [0.221, 4.122, 8.457], [1.364, 6.549, 1.797], [2.503, 7.03, 6.193], [3.052, 4.734, 3.684], [8.738, 8.845, 9.212], [2.783, 1.458, 3.056]], "Hf": [[5.349, 8.387, 7.651], [2.105, 8.963, 9.385], [2.863, 3.347, 6.503], [5.435, 2.863, 4.514], [9.94, 7.864, 4.325], [7.865, 5.096, 4.15], [2.743, 8.835, 3.73], [5.51, 5.475, 6.728], [8.458, 6.489, 7.486], [8.256, 6.804, 1.182], [3.09, 5.71, 9.021], [0.135, 1.232, 8.362]], "O": [[4.37, 7.264, 6.035], [1.593, 0.13, 3.518], [1.968, 1.454, 5.677], [9.921, 1.115, 6.453], [8.886, 6.764, 9.508], [3.626, 2.901, 3.512], [10.246, 2.213, 3.846], [5.885, 1.08, 3.922], [4.513, 1.967, 6.196], [6.268, 6.13, 4.625], [7.269, 4.832, 7.864], [8.889, 6.426, 5.441], [9.571, 9.712, 4.994], [1.623, 4.094, 4.891], [4.147, 3.964, 8.096], [7.471, 5.184, 2.055], [4.58, 5.354, 2.76], [9.974, 5.014, 3.662], [7.171, 3.224, 3.382], [4.181, 4.508, 5.291], [6.789, 8.662, 9.085], [4.091, 4.806, 0.026], [2.2, 10.144, 0.597], [0.07, 1.232, 10.343], [7.286, 9.562, 3.241], [8.894, 0.067, 8.527], [4.365, 10.26, 7.517], [2.549, 7.605, 8.005], [4.032, 10.131, 4.784], [9.348, 2.994, 8.432], [7.413, 1.567, 6.46], [1.792, 4.925, 2.36], [8.94, 8.471, 7.369], [6.608, 3.951, 5.757], [1.04, 7.908, 2.939], [2.438, 5.354, 7.023], [4.229, 9.034, 9.931], [4.632, 8.242, 3.177], [1.559, 2.176, 1.966], [6.704, 7.137, 6.854], [1.71, 10.449, 8.049], [6.634, 9.847, 6.695], [3.831, 0.22, 2.362], [9.538, 3.502, 1.443], [10.235, 6.383, 1.129], [4.116, 1.656, 10.387], [8.569, 7.291, 3.054], [5.812, 9.921, 1.186], [2.121, 8.892, 5.669], [0.785, 6.816, 5.499], [6.128, 6.896, 0.749], [4.87, 6.523, 8.483], [9.822, 10.31, 2.173], [6.227, 3.718, 0.52], [1.39, 2.913, 7.92], [10.168, 5.343, 7.355], [0.127, 8.529, 9.561], [7.671, 1.427, 1.252], [2.934, 6.623, 4.213], [6.042, 2.081, 8.541], [1.018, 5.217, 9.519], [8.252, 8.813, 0.538], [9.057, 3.85, 5.678], [2.066, 7.13, 0.205]], "Ti": [[0.125, 5.073, 5.501], [0.755, 0.599, 1.316], [4.992, 3.015, 9.662], [0.247, 0.847, 4.8], [8.471, 10.212, 6.673], [3.024, 10.484, 6.273], [7.674, 3.175, 1.611], [8.006, 3.223, 7.038], [8.05, 10.215, 1.762], [0.326, 3.625, 2.652], [5.502, 10.008, 3.227]]}}, "run_times": ["melt and quench on the learned potential PET-MAD-S 1.6 (with VASP's single points, to correct its pressure), 6 runs (96 to 99 atoms): 4,574 to 11,087 s each on 4 vCPUs (AMD EPYC, Intel Xeon).", "r²SCAN+rVV10 relaxation in VASP, 6 runs (96 to 99 atoms): 399 to 2,365 s each on 16 vCPUs (AMD EPYC, Intel Xeon).", "r²SCAN response to a field in VASP, 4 runs (96 to 99 atoms): 947 to 1,832 s each on 16 vCPUs (AMD EPYC).", "r²SCAN+rVV10 force constants in VASP, 4 runs (96 to 99 atoms): 583 to 1,343 s each on 16 vCPUs (AMD EPYC, Intel Xeon).", "r²SCAN+rVV10 elastic constants in VASP, 6 runs (96 to 99 atoms): 980 to 4,953 s each on 16 vCPUs (AMD EPYC, Intel Xeon).", "HSE06 levels in VASP, 4 runs (96 to 99 atoms): 232 to 322 s each on 16 vCPUs (AMD EPYC, Intel Xeon).", "r²SCAN optical spectrum in VASP, 4 runs (96 to 99 atoms): 665 to 987 s each on 16 vCPUs (AMD EPYC, Intel Xeon)."]}